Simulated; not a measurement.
{"series": "H beside F on the N site of GaN in a stack of Si₃N₄ on the polar faces of GaN, by its depth at interface 1, the Ga face, (0001), of GaN under Si₃N₄", "what_changes": "its depth, and with it the local bonds and strain, which differ from site to site", "about": "These values are gathered from the members' own records, and the series may have further members that aren't given here. A pair of members is compared in the methods that have both. The methods disagree on it if two put it in opposite orders, each by more than any stated margin, and it's otherwise too close to tell if one is within that margin. Signs are counted likewise. A percentage is null where the mean size is within the margin. Agreement between methods doesn't show that they're right.", "quantities": [{"quantity": "the binding energy against the free atoms or radicals, in eV, with the Fermi level at mid-gap in GaN", "methods_and_checks": ["Plane-wave PAW DFT, with waves that fade out about a cutoff of 510 eV and end at 561, the one k-point (¼, ¼, ¼) and 0.01 eV of Gaussian smearing. The meta-GGA r²SCAN and the screened hybrid HSE06 each relaxed all the atoms, at a fixed lattice. The learned potential PET-MAD proposed the forms. Each defect is in its lowest held charge, and a group such as OH is whole unless a note says otherwise. A layer's band edges are calculated apart, in the same functional on a k-mesh, and lined up by the potential at its inner atoms. They are the bulk material's, and lack a thin layer's confinement, though a monolayer's are those of the lone sheet. A crystal's have r²SCAN's shift from spin–orbit coupling, which nothing else has, and a glass's lie in the tails of its bands. Against 10 measured activation energies of H₂'s reaction with dangling bonds and of the H's loss, with zero-point terms, HSE06 was 0.35 eV off on average (16% of their size). That missed our marks, but beat predicting no change between like cases. The others' mean misses were: HISS 0.36 eV (17%), r²SCAN 0.39 eV (18%). At the Si and Ge of a channel, its barriers counted from H₂ in the gas were on average 0.33 eV too low (21%), and its energies to free an H atom 0.48 eV too high (18%). Some of the measured barriers count from H₂ dissolved in the oxide, which could move that first error by 0.1 eV (6%) either way. Those are all in Si, SiGe, SiC or SiO₂, and no other material's, passivant's or step's energy was checked. r²SCAN's anharmonic X–H stretches were on average 2.6% from 12 measured ones, some of them on free surfaces. That failed our check, as it did no better between like cases than predicting no change. Against 10 measured levels of dangling bonds at Si and SiC under SiO₂, HSE06 was 0.58 eV off on average (28% of the gap). That failed our check, as it did no better between like cases than predicting no change. On Si its +1/0 levels were on average 0.31 eV too low (28%), and its 0/−1 levels 0.13 eV too high (12%). On SiC those of a C adatom over a second-layer C, which may not be the measured centre, were 2.01 eV too high (62%). On the hollow site, which was tried afterwards, its +1/0 level was 0.43 eV too low (13%), and its 0/−1 level 0.92 eV too high (28%). Against 46 measured levels of main-group defects in bulk crystals, placed in the middle of such stacks' channels, HSE06 gave a value for 43, and was 0.13 eV off on average (7% of the gap). That missed our marks, but beat predicting no change between like cases. Against 24 measured levels of transition metals placed likewise, HSE06 was 0.18 eV off on average (13% of the gap). That passed our check. Against 9 measured levels in insulators, which are less surely assigned, HSE06 gave a value for 7, and was 0.54 eV off on average (8% of the insulator's calculated gap), mostly too low. That missed our marks, but beat predicting no change between like cases. Against 36 measured valence offsets at insulators, HSE06 was 0.73 eV off on average (36% of their size), mostly too low. That missed our marks, but beat predicting no change between like cases. HSE06's isotropic hyperfine couplings were a median of 22% from 9 measured ones. That missed our marks, but beat predicting no change between like cases. For Si₃N₄ on the polar faces of GaN, the HSE06 barrier for holes from amorphous Si₃N₄ into GaN, at its (0001) face, is 0.10 eV (23%) over the median of 4 laboratories' measurements, which span 1.6 eV. For Si₃N₄ on the polar faces of GaN, the HSE06 barrier for holes from GaN into amorphous Si₃N₄, at its (000-1) face, is 0.51 eV (11% of the latter layer's calculated gap) under the median of 2 laboratories' measurements. At the nitride's K centre (a dangling bond on Si with three N behind it), HSE06 had the neutral's spin on that Si, as measured, at 6 of 6 sites, and the measured negative U at 2 of 6 sites (with no value at 1). The mean of its two levels was 1.22 eV too low (27% of the gap). This is no independent check. "], "members": [{"member": "at a depth of 1.2 Å (N133, which was bonded to four Ga)", "note": "At mid-gap HSE06 has the charge +2 when bare, and +3 with the passivant. With the passivant: In HSE06 these atoms have left their sites in the clean stack, by up to 1.6 Å: in charge 0 and −1, Ga146. The energies and levels of such a charge include that rearrangement. With the passivant: In HSE06's charge 0 and −1 the defect's rebonding has left Si201 short of a bond, about 6 Å away and 2.1 Å into the amorphous Si₃N₄ from interface 1, the Ga face, (0001), of GaN under Si₃N₄. In charge 0 an unpaired electron is centred there. A carrier on such an atom counts as staying at the defect, but the place given and the model of the images don't follow it there. ", "HSE06": 2.37, "HISS": 2.36, "r²SCAN": 2.27}, {"member": "at a depth of 3.2 Å (N104, which was bonded to four Ga)", "note": "At mid-gap HSE06 has the charge +2 when bare, and +1 with the passivant.", "HSE06": 1.58, "HISS": 1.65, "r²SCAN": 1.82}, {"member": "at a depth of 6.1 Å (N71, which was bonded to four Ga)", "note": "At mid-gap HSE06 has the charge +2 when bare, and +3 with the passivant.", "HSE06": 1.48, "HISS": 1.49, "r²SCAN": 1.6}], "agreement": {"margin": 0.05, "all methods": {"on_each_member's_sign": {"agree": 3, "disagree": 0}, "on_each_pair's_order": {"agree": 3, "disagree": 0}}, "HISS against HSE06": {"on_each_member's_sign": {"agree": 3, "disagree": 0}, "on_each_pair's_order": {"agree": 3, "disagree": 0}, "mean_difference": 0.0233, "mean_absolute_difference_as_percent_of_the_mean_size": 1.7, "mean_absolute_difference_in_changes_between_members_as_percent_of_their_mean_size": 9.0}, "r²SCAN against HSE06": {"on_each_member's_sign": {"agree": 3, "disagree": 0}, "on_each_pair's_order": {"agree": 3, "disagree": 0}, "mean_difference": 0.0867, "mean_absolute_difference_as_percent_of_the_mean_size": 8.5, "mean_absolute_difference_in_changes_between_members_as_percent_of_their_mean_size": 38.2}}}, {"quantity": "the energy that passivation takes up, in eV, with atoms exchanged with their elements and the Fermi level at mid-gap in GaN", "methods_and_checks": ["Plane-wave PAW DFT, with waves that fade out about a cutoff of 510 eV and end at 561, the one k-point (¼, ¼, ¼) and 0.01 eV of Gaussian smearing. The meta-GGA r²SCAN and the screened hybrid HSE06 each relaxed all the atoms, at a fixed lattice. The learned potential PET-MAD proposed the forms. Each defect is in its lowest held charge, and a group such as OH is whole unless a note says otherwise. A layer's band edges are calculated apart, in the same functional on a k-mesh, and lined up by the potential at its inner atoms. They are the bulk material's, and lack a thin layer's confinement, though a monolayer's are those of the lone sheet. A crystal's have r²SCAN's shift from spin–orbit coupling, which nothing else has, and a glass's lie in the tails of its bands. Against 10 measured activation energies of H₂'s reaction with dangling bonds and of the H's loss, with zero-point terms, HSE06 was 0.35 eV off on average (16% of their size). That missed our marks, but beat predicting no change between like cases. The others' mean misses were: HISS 0.36 eV (17%), r²SCAN 0.39 eV (18%). At the Si and Ge of a channel, its barriers counted from H₂ in the gas were on average 0.33 eV too low (21%), and its energies to free an H atom 0.48 eV too high (18%). Some of the measured barriers count from H₂ dissolved in the oxide, which could move that first error by 0.1 eV (6%) either way. Those are all in Si, SiGe, SiC or SiO₂, and no other material's, passivant's or step's energy was checked. r²SCAN's anharmonic X–H stretches were on average 2.6% from 12 measured ones, some of them on free surfaces. That failed our check, as it did no better between like cases than predicting no change. Against 10 measured levels of dangling bonds at Si and SiC under SiO₂, HSE06 was 0.58 eV off on average (28% of the gap). That failed our check, as it did no better between like cases than predicting no change. On Si its +1/0 levels were on average 0.31 eV too low (28%), and its 0/−1 levels 0.13 eV too high (12%). On SiC those of a C adatom over a second-layer C, which may not be the measured centre, were 2.01 eV too high (62%). On the hollow site, which was tried afterwards, its +1/0 level was 0.43 eV too low (13%), and its 0/−1 level 0.92 eV too high (28%). Against 46 measured levels of main-group defects in bulk crystals, placed in the middle of such stacks' channels, HSE06 gave a value for 43, and was 0.13 eV off on average (7% of the gap). That missed our marks, but beat predicting no change between like cases. Against 24 measured levels of transition metals placed likewise, HSE06 was 0.18 eV off on average (13% of the gap). That passed our check. Against 9 measured levels in insulators, which are less surely assigned, HSE06 gave a value for 7, and was 0.54 eV off on average (8% of the insulator's calculated gap), mostly too low. That missed our marks, but beat predicting no change between like cases. Against 36 measured valence offsets at insulators, HSE06 was 0.73 eV off on average (36% of their size), mostly too low. That missed our marks, but beat predicting no change between like cases. HSE06's isotropic hyperfine couplings were a median of 22% from 9 measured ones. That missed our marks, but beat predicting no change between like cases. For Si₃N₄ on the polar faces of GaN, the HSE06 barrier for holes from amorphous Si₃N₄ into GaN, at its (0001) face, is 0.10 eV (23%) over the median of 4 laboratories' measurements, which span 1.6 eV. For Si₃N₄ on the polar faces of GaN, the HSE06 barrier for holes from GaN into amorphous Si₃N₄, at its (000-1) face, is 0.51 eV (11% of the latter layer's calculated gap) under the median of 2 laboratories' measurements. At the nitride's K centre (a dangling bond on Si with three N behind it), HSE06 had the neutral's spin on that Si, as measured, at 6 of 6 sites, and the measured negative U at 2 of 6 sites (with no value at 1). The mean of its two levels was 1.22 eV too low (27% of the gap). This is no independent check. "], "members": [{"member": "at a depth of 1.2 Å (N133, which was bonded to four Ga)", "note": "At mid-gap HSE06 has the charge +2 when bare, and +3 with the passivant. With the passivant: In HSE06 these atoms have left their sites in the clean stack, by up to 1.6 Å: in charge 0 and −1, Ga146. The energies and levels of such a charge include that rearrangement. With the passivant: In HSE06's charge 0 and −1 the defect's rebonding has left Si201 short of a bond, about 6 Å away and 2.1 Å into the amorphous Si₃N₄ from interface 1, the Ga face, (0001), of GaN under Si₃N₄. In charge 0 an unpaired electron is centred there. A carrier on such an atom counts as staying at the defect, but the place given and the model of the images don't follow it there. ", "HSE06": -0.11, "HISS": -0.1, "r²SCAN": 0.06}, {"member": "at a depth of 3.2 Å (N104, which was bonded to four Ga)", "note": "At mid-gap HSE06 has the charge +2 when bare, and +1 with the passivant.", "HSE06": 0.69, "HISS": 0.61, "r²SCAN": 0.51}, {"member": "at a depth of 6.1 Å (N71, which was bonded to four Ga)", "note": "At mid-gap HSE06 has the charge +2 when bare, and +3 with the passivant.", "HSE06": 0.78, "HISS": 0.77, "r²SCAN": 0.74}], "agreement": {"margin": 0.05, "all methods": {"on_each_member's_sign": {"agree": 2, "disagree": 1}, "on_each_pair's_order": {"agree": 3, "disagree": 0}}, "HISS against HSE06": {"on_each_member's_sign": {"agree": 3, "disagree": 0}, "on_each_pair's_order": {"agree": 3, "disagree": 0}, "mean_difference": -0.0267, "mean_absolute_difference_as_percent_of_the_mean_size": 6.3, "mean_absolute_difference_in_changes_between_members_as_percent_of_their_mean_size": 10.1}, "r²SCAN against HSE06": {"on_each_member's_sign": {"agree": 2, "disagree": 1}, "on_each_pair's_order": {"agree": 3, "disagree": 0}, "mean_difference": -0.0167, "mean_absolute_difference_as_percent_of_the_mean_size": 24.7, "mean_absolute_difference_in_changes_between_members_as_percent_of_their_mean_size": 39.3}}}, {"quantity": "the level +3/+2 with the passivant, in eV over the valence edge of GaN", "methods_and_checks": ["Plane-wave PAW DFT, with waves that fade out about a cutoff of 510 eV and end at 561, the one k-point (¼, ¼, ¼) and 0.01 eV of Gaussian smearing. The meta-GGA r²SCAN and the screened hybrid HSE06 each relaxed all the atoms, at a fixed lattice. The learned potential PET-MAD proposed the forms. Each defect is in its lowest held charge, and a group such as OH is whole unless a note says otherwise. A layer's band edges are calculated apart, in the same functional on a k-mesh, and lined up by the potential at its inner atoms. They are the bulk material's, and lack a thin layer's confinement, though a monolayer's are those of the lone sheet. A crystal's have r²SCAN's shift from spin–orbit coupling, which nothing else has, and a glass's lie in the tails of its bands. Against 10 measured activation energies of H₂'s reaction with dangling bonds and of the H's loss, with zero-point terms, HSE06 was 0.35 eV off on average (16% of their size). That missed our marks, but beat predicting no change between like cases. The others' mean misses were: HISS 0.36 eV (17%), r²SCAN 0.39 eV (18%). At the Si and Ge of a channel, its barriers counted from H₂ in the gas were on average 0.33 eV too low (21%), and its energies to free an H atom 0.48 eV too high (18%). Some of the measured barriers count from H₂ dissolved in the oxide, which could move that first error by 0.1 eV (6%) either way. Those are all in Si, SiGe, SiC or SiO₂, and no other material's, passivant's or step's energy was checked. r²SCAN's anharmonic X–H stretches were on average 2.6% from 12 measured ones, some of them on free surfaces. That failed our check, as it did no better between like cases than predicting no change. Against 10 measured levels of dangling bonds at Si and SiC under SiO₂, HSE06 was 0.58 eV off on average (28% of the gap). That failed our check, as it did no better between like cases than predicting no change. On Si its +1/0 levels were on average 0.31 eV too low (28%), and its 0/−1 levels 0.13 eV too high (12%). On SiC those of a C adatom over a second-layer C, which may not be the measured centre, were 2.01 eV too high (62%). On the hollow site, which was tried afterwards, its +1/0 level was 0.43 eV too low (13%), and its 0/−1 level 0.92 eV too high (28%). Against 46 measured levels of main-group defects in bulk crystals, placed in the middle of such stacks' channels, HSE06 gave a value for 43, and was 0.13 eV off on average (7% of the gap). That missed our marks, but beat predicting no change between like cases. Against 24 measured levels of transition metals placed likewise, HSE06 was 0.18 eV off on average (13% of the gap). That passed our check. Against 9 measured levels in insulators, which are less surely assigned, HSE06 gave a value for 7, and was 0.54 eV off on average (8% of the insulator's calculated gap), mostly too low. That missed our marks, but beat predicting no change between like cases. Against 36 measured valence offsets at insulators, HSE06 was 0.73 eV off on average (36% of their size), mostly too low. That missed our marks, but beat predicting no change between like cases. HSE06's isotropic hyperfine couplings were a median of 22% from 9 measured ones. That missed our marks, but beat predicting no change between like cases. For Si₃N₄ on the polar faces of GaN, the HSE06 barrier for holes from amorphous Si₃N₄ into GaN, at its (0001) face, is 0.10 eV (23%) over the median of 4 laboratories' measurements, which span 1.6 eV. For Si₃N₄ on the polar faces of GaN, the HSE06 barrier for holes from GaN into amorphous Si₃N₄, at its (000-1) face, is 0.51 eV (11% of the latter layer's calculated gap) under the median of 2 laboratories' measurements. At the nitride's K centre (a dangling bond on Si with three N behind it), HSE06 had the neutral's spin on that Si, as measured, at 6 of 6 sites, and the measured negative U at 2 of 6 sites (with no value at 1). The mean of its two levels was 1.22 eV too low (27% of the gap). This is no independent check. "], "members": [{"member": "at a depth of 1.2 Å (N133, which was bonded to four Ga)", "note": "In HSE06 these two charges are never the lowest together. With the passivant: In HSE06 these atoms have left their sites in the clean stack, by up to 1.6 Å: in charge 0 and −1, Ga146. The energies and levels of such a charge include that rearrangement. With the passivant: In HSE06's charge 0 and −1 the defect's rebonding has left Si201 short of a bond, about 6 Å away and 2.1 Å into the amorphous Si₃N₄ from interface 1, the Ga face, (0001), of GaN under Si₃N₄. In charge 0 an unpaired electron is centred there. A carrier on such an atom counts as staying at the defect, but the place given and the model of the images don't follow it there. ", "HSE06": 2.35, "HISS": 2.79, "TASK": 2.08, "r²SCAN": 1.75}, {"member": "at a depth of 3.2 Å (N104, which was bonded to four Ga)", "note": "In HSE06 these two charges are never the lowest together.", "HSE06": 2.34, "HISS": 2.79, "TASK": 2.06, "r²SCAN": 1.73}, {"member": "at a depth of 6.1 Å (N71, which was bonded to four Ga)", "note": "In HSE06 these two charges are never the lowest together.", "HSE06": 2.52, "HISS": 2.95, "TASK": 2.31, "r²SCAN": 1.93}], "agreement": {"margin": 0.05, "HISS against HSE06": {"on_each_member's_sign": {"agree": 3, "disagree": 0}, "on_each_pair's_order": {"agree": 2, "disagree": 0, "too_close_to_tell": 1}, "mean_difference": 0.44, "mean_absolute_difference_as_percent_of_the_mean_size": 18.3, "mean_absolute_difference_in_changes_between_members_as_percent_of_their_mean_size": 11.1}, "TASK against HSE06": {"on_each_member's_sign": {"agree": 3, "disagree": 0}, "on_each_pair's_order": {"agree": 2, "disagree": 0, "too_close_to_tell": 1}, "mean_difference": -0.253, "mean_absolute_difference_as_percent_of_the_mean_size": 10.5, "mean_absolute_difference_in_changes_between_members_as_percent_of_their_mean_size": 38.9}, "r²SCAN against HSE06": {"on_each_member's_sign": {"agree": 3, "disagree": 0}, "on_each_pair's_order": {"agree": 2, "disagree": 0, "too_close_to_tell": 1}, "mean_difference": -0.6, "mean_absolute_difference_as_percent_of_the_mean_size": 25.0, "mean_absolute_difference_in_changes_between_members_as_percent_of_their_mean_size": 11.1}}}, {"quantity": "the level +3/+1 with the passivant, in eV over the valence edge of GaN", "methods_and_checks": ["Plane-wave PAW DFT, with waves that fade out about a cutoff of 510 eV and end at 561, the one k-point (¼, ¼, ¼) and 0.01 eV of Gaussian smearing. The meta-GGA r²SCAN and the screened hybrid HSE06 each relaxed all the atoms, at a fixed lattice. The learned potential PET-MAD proposed the forms. Each defect is in its lowest held charge, and a group such as OH is whole unless a note says otherwise. A layer's band edges are calculated apart, in the same functional on a k-mesh, and lined up by the potential at its inner atoms. They are the bulk material's, and lack a thin layer's confinement, though a monolayer's are those of the lone sheet. A crystal's have r²SCAN's shift from spin–orbit coupling, which nothing else has, and a glass's lie in the tails of its bands. Against 10 measured activation energies of H₂'s reaction with dangling bonds and of the H's loss, with zero-point terms, HSE06 was 0.35 eV off on average (16% of their size). That missed our marks, but beat predicting no change between like cases. The others' mean misses were: HISS 0.36 eV (17%), r²SCAN 0.39 eV (18%). At the Si and Ge of a channel, its barriers counted from H₂ in the gas were on average 0.33 eV too low (21%), and its energies to free an H atom 0.48 eV too high (18%). Some of the measured barriers count from H₂ dissolved in the oxide, which could move that first error by 0.1 eV (6%) either way. Those are all in Si, SiGe, SiC or SiO₂, and no other material's, passivant's or step's energy was checked. r²SCAN's anharmonic X–H stretches were on average 2.6% from 12 measured ones, some of them on free surfaces. That failed our check, as it did no better between like cases than predicting no change. Against 10 measured levels of dangling bonds at Si and SiC under SiO₂, HSE06 was 0.58 eV off on average (28% of the gap). That failed our check, as it did no better between like cases than predicting no change. On Si its +1/0 levels were on average 0.31 eV too low (28%), and its 0/−1 levels 0.13 eV too high (12%). On SiC those of a C adatom over a second-layer C, which may not be the measured centre, were 2.01 eV too high (62%). On the hollow site, which was tried afterwards, its +1/0 level was 0.43 eV too low (13%), and its 0/−1 level 0.92 eV too high (28%). Against 46 measured levels of main-group defects in bulk crystals, placed in the middle of such stacks' channels, HSE06 gave a value for 43, and was 0.13 eV off on average (7% of the gap). That missed our marks, but beat predicting no change between like cases. Against 24 measured levels of transition metals placed likewise, HSE06 was 0.18 eV off on average (13% of the gap). That passed our check. Against 9 measured levels in insulators, which are less surely assigned, HSE06 gave a value for 7, and was 0.54 eV off on average (8% of the insulator's calculated gap), mostly too low. That missed our marks, but beat predicting no change between like cases. Against 36 measured valence offsets at insulators, HSE06 was 0.73 eV off on average (36% of their size), mostly too low. That missed our marks, but beat predicting no change between like cases. HSE06's isotropic hyperfine couplings were a median of 22% from 9 measured ones. That missed our marks, but beat predicting no change between like cases. For Si₃N₄ on the polar faces of GaN, the HSE06 barrier for holes from amorphous Si₃N₄ into GaN, at its (0001) face, is 0.10 eV (23%) over the median of 4 laboratories' measurements, which span 1.6 eV. For Si₃N₄ on the polar faces of GaN, the HSE06 barrier for holes from GaN into amorphous Si₃N₄, at its (000-1) face, is 0.51 eV (11% of the latter layer's calculated gap) under the median of 2 laboratories' measurements. At the nitride's K centre (a dangling bond on Si with three N behind it), HSE06 had the neutral's spin on that Si, as measured, at 6 of 6 sites, and the measured negative U at 2 of 6 sites (with no value at 1). The mean of its two levels was 1.22 eV too low (27% of the gap). This is no independent check. "], "members": [{"member": "at a depth of 1.2 Å (N133, which was bonded to four Ga)", "note": "With the passivant: In HSE06 these atoms have left their sites in the clean stack, by up to 1.6 Å: in charge 0 and −1, Ga146. The energies and levels of such a charge include that rearrangement. With the passivant: In HSE06's charge 0 and −1 the defect's rebonding has left Si201 short of a bond, about 6 Å away and 2.1 Å into the amorphous Si₃N₄ from interface 1, the Ga face, (0001), of GaN under Si₃N₄. In charge 0 an unpaired electron is centred there. A carrier on such an atom counts as staying at the defect, but the place given and the model of the images don't follow it there. ", "HSE06": 2.1, "HISS": 2.49, "TASK": 1.66, "r²SCAN": 1.5}, {"member": "at a depth of 3.2 Å (N104, which was bonded to four Ga)", "HSE06": 1.32, "HISS": 1.7, "TASK": 0.84, "r²SCAN": 0.7}, {"member": "at a depth of 6.1 Å (N71, which was bonded to four Ga)", "HSE06": 1.68, "HISS": 2.05, "TASK": 1.19, "r²SCAN": 1.05}], "agreement": {"margin": 0.05, "HISS against HSE06": {"on_each_member's_sign": {"agree": 3, "disagree": 0}, "on_each_pair's_order": {"agree": 3, "disagree": 0}, "mean_difference": 0.38, "mean_absolute_difference_as_percent_of_the_mean_size": 22.4, "mean_absolute_difference_in_changes_between_members_as_percent_of_their_mean_size": 2.6}, "TASK against HSE06": {"on_each_member's_sign": {"agree": 3, "disagree": 0}, "on_each_pair's_order": {"agree": 3, "disagree": 0}, "mean_difference": -0.47, "mean_absolute_difference_as_percent_of_the_mean_size": 27.6, "mean_absolute_difference_in_changes_between_members_as_percent_of_their_mean_size": 6.4}, "r²SCAN against HSE06": {"on_each_member's_sign": {"agree": 3, "disagree": 0}, "on_each_pair's_order": {"agree": 3, "disagree": 0}, "mean_difference": -0.617, "mean_absolute_difference_as_percent_of_the_mean_size": 36.3, "mean_absolute_difference_in_changes_between_members_as_percent_of_their_mean_size": 3.8}}}, {"quantity": "the level +2/+1 with the passivant, in eV over the valence edge of GaN", "methods_and_checks": ["Plane-wave PAW DFT, with waves that fade out about a cutoff of 510 eV and end at 561, the one k-point (¼, ¼, ¼) and 0.01 eV of Gaussian smearing. The meta-GGA r²SCAN and the screened hybrid HSE06 each relaxed all the atoms, at a fixed lattice. The learned potential PET-MAD proposed the forms. Each defect is in its lowest held charge, and a group such as OH is whole unless a note says otherwise. A layer's band edges are calculated apart, in the same functional on a k-mesh, and lined up by the potential at its inner atoms. They are the bulk material's, and lack a thin layer's confinement, though a monolayer's are those of the lone sheet. A crystal's have r²SCAN's shift from spin–orbit coupling, which nothing else has, and a glass's lie in the tails of its bands. Against 10 measured activation energies of H₂'s reaction with dangling bonds and of the H's loss, with zero-point terms, HSE06 was 0.35 eV off on average (16% of their size). That missed our marks, but beat predicting no change between like cases. The others' mean misses were: HISS 0.36 eV (17%), r²SCAN 0.39 eV (18%). At the Si and Ge of a channel, its barriers counted from H₂ in the gas were on average 0.33 eV too low (21%), and its energies to free an H atom 0.48 eV too high (18%). Some of the measured barriers count from H₂ dissolved in the oxide, which could move that first error by 0.1 eV (6%) either way. Those are all in Si, SiGe, SiC or SiO₂, and no other material's, passivant's or step's energy was checked. r²SCAN's anharmonic X–H stretches were on average 2.6% from 12 measured ones, some of them on free surfaces. That failed our check, as it did no better between like cases than predicting no change. Against 10 measured levels of dangling bonds at Si and SiC under SiO₂, HSE06 was 0.58 eV off on average (28% of the gap). That failed our check, as it did no better between like cases than predicting no change. On Si its +1/0 levels were on average 0.31 eV too low (28%), and its 0/−1 levels 0.13 eV too high (12%). On SiC those of a C adatom over a second-layer C, which may not be the measured centre, were 2.01 eV too high (62%). On the hollow site, which was tried afterwards, its +1/0 level was 0.43 eV too low (13%), and its 0/−1 level 0.92 eV too high (28%). Against 46 measured levels of main-group defects in bulk crystals, placed in the middle of such stacks' channels, HSE06 gave a value for 43, and was 0.13 eV off on average (7% of the gap). That missed our marks, but beat predicting no change between like cases. Against 24 measured levels of transition metals placed likewise, HSE06 was 0.18 eV off on average (13% of the gap). That passed our check. Against 9 measured levels in insulators, which are less surely assigned, HSE06 gave a value for 7, and was 0.54 eV off on average (8% of the insulator's calculated gap), mostly too low. That missed our marks, but beat predicting no change between like cases. Against 36 measured valence offsets at insulators, HSE06 was 0.73 eV off on average (36% of their size), mostly too low. That missed our marks, but beat predicting no change between like cases. HSE06's isotropic hyperfine couplings were a median of 22% from 9 measured ones. That missed our marks, but beat predicting no change between like cases. For Si₃N₄ on the polar faces of GaN, the HSE06 barrier for holes from amorphous Si₃N₄ into GaN, at its (0001) face, is 0.10 eV (23%) over the median of 4 laboratories' measurements, which span 1.6 eV. For Si₃N₄ on the polar faces of GaN, the HSE06 barrier for holes from GaN into amorphous Si₃N₄, at its (000-1) face, is 0.51 eV (11% of the latter layer's calculated gap) under the median of 2 laboratories' measurements. At the nitride's K centre (a dangling bond on Si with three N behind it), HSE06 had the neutral's spin on that Si, as measured, at 6 of 6 sites, and the measured negative U at 2 of 6 sites (with no value at 1). The mean of its two levels was 1.22 eV too low (27% of the gap). This is no independent check. "], "members": [{"member": "at a depth of 1.2 Å (N133, which was bonded to four Ga)", "note": "In HSE06 these two charges are never the lowest together. With the passivant: In HSE06 these atoms have left their sites in the clean stack, by up to 1.6 Å: in charge 0 and −1, Ga146. The energies and levels of such a charge include that rearrangement. With the passivant: In HSE06's charge 0 and −1 the defect's rebonding has left Si201 short of a bond, about 6 Å away and 2.1 Å into the amorphous Si₃N₄ from interface 1, the Ga face, (0001), of GaN under Si₃N₄. In charge 0 an unpaired electron is centred there. A carrier on such an atom counts as staying at the defect, but the place given and the model of the images don't follow it there. ", "HSE06": 1.86, "HISS": 2.18, "TASK": 1.23, "r²SCAN": 1.25}, {"member": "at a depth of 3.2 Å (N104, which was bonded to four Ga)", "note": "In HSE06 these two charges are never the lowest together.", "HSE06": 0.29, "HISS": 0.6, "TASK": -0.38, "r²SCAN": -0.32}, {"member": "at a depth of 6.1 Å (N71, which was bonded to four Ga)", "note": "In HSE06 these two charges are never the lowest together.", "HSE06": 0.83, "HISS": 1.15, "TASK": 0.06, "r²SCAN": 0.18}], "agreement": {"margin": 0.05, "HISS against HSE06": {"on_each_member's_sign": {"agree": 3, "disagree": 0}, "on_each_pair's_order": {"agree": 3, "disagree": 0}, "mean_difference": 0.317, "mean_absolute_difference_as_percent_of_the_mean_size": 31.9, "mean_absolute_difference_in_changes_between_members_as_percent_of_their_mean_size": 0.6}, "TASK against HSE06": {"on_each_member's_sign": {"agree": 2, "disagree": 1}, "on_each_pair's_order": {"agree": 3, "disagree": 0}, "mean_difference": -0.69, "mean_absolute_difference_as_percent_of_the_mean_size": 69.5, "mean_absolute_difference_in_changes_between_members_as_percent_of_their_mean_size": 8.9}, "r²SCAN against HSE06": {"on_each_member's_sign": {"agree": 2, "disagree": 1}, "on_each_pair's_order": {"agree": 3, "disagree": 0}, "mean_difference": -0.623, "mean_absolute_difference_as_percent_of_the_mean_size": 62.8, "mean_absolute_difference_in_changes_between_members_as_percent_of_their_mean_size": 2.5}}}]}